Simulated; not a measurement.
{"formula": "Sr2NbN3", "space_group": "C2/c", "property": "quasiparticle band gap", "method": {"name": "G₀W₀ from r²SCAN, without phonons or spin–orbit coupling, but for the values that name the coupling", "program": "dft", "known_error": "In our tests on nine chalcogenides, nitrides and silicides of early transition metals, G₀W₀ from r²SCAN missed the measured gap by 0.15 eV on average, and was usually too wide."}, "notes": ["For the gap with spin–orbit coupling, each band edge is moved as the coupling moves it in r²SCAN.", "The DFT code gives the quasiparticle levels, and our own scripts extrapolate them in plane waves and k-points and interpolate them onto a denser mesh of k-points.", "Coordinates of k are in the reciprocal axes of the conventional cell."], "caution": "The crystal's structure or ground state is in some doubt; see the notes after the results.", "structure": {"cell": {"a": 6.022, "b": 11.237, "c": 12.567, "beta": 92.53}, "sites": [["Sr", "8f", 0.2301, 0.1157, 0.4227], ["Sr", "8f", 0.2414, 0.2017, 0.8578], ["Nb", "8f", 0.2333, 0.4987, 0.3368], ["N", "4e", 0, 0.5874, 0.25], ["N", "4e", 0, 0.998, 0.25], ["N", "8f", 0.1669, 0.338, 0.3749], ["N", "8f", 0.2097, 0.0929, 0.0406]], "relaxed_in": "r²SCAN", "starting_structure": "a calculated one from the Materials Project"}, "values": {"band_gap_eV": 3.59, "gap_type": "indirect, but nearly direct", "valence_top_at": "zone-boundary point k = (0, 1, 0)", "conduction_bottom_at": "near k = (0.28, 0.99, 0.05)", "least_direct_gap_eV": 3.65, "least_direct_gap_at": "near k = (0, 0.76, 0)", "numerical_error_eV": 0.06, "quasiparticle_weight_at_valence_top": 0.75, "quasiparticle_weight_at_conduction_bottom": 0.8, "gap_between_the_same_states_in_r²SCAN_eV": 2.7, "gap_between_the_same_states_with_bare_exchange_eV": 10.1, "band_gap_with_spin_orbit_eV": 3.59, "least_direct_gap_with_spin_orbit_eV": 3.64}, "ground_state": {"method": "r²SCAN", "program": "dft", "energy_above_hull_meV_per_atom": 0, "band_gap_eV": 2.7, "magnetic_order": "none"}, "notes_on_the_results": {"notes": ["At their nearest, the two edges' k-points lie 0.29 Å⁻¹ apart.", "Other k-points, in another valley or along a flat band, lie so near an edge in energy that whether the gap is direct is too close to tell. Taken at face value, the conduction band is 0.02 eV higher at the zone-boundary point k = (0, 0, 0.5) than at a point near k = (0.28, 0.99, 0.05).", "On 24 k-points, with the screening and the empty bands cut off at 100 eV, G₀W₀'s gap is an unconverged 3.36 eV. Extrapolating the mesh, from 9 and 24 points, changes that by −0.02 eV. Extrapolating the basis, by runs with harder PAW files and cutoffs of up to 260 eV on a coarser mesh, and by a remainder that is fitted to higher cutoffs in small cells, changes it by +0.24 eV. An edge lies between the mesh's points, where the correction is interpolated. The numerical error is about ±0.06 eV, mostly from the basis.", "Spin–orbit coupling changes r²SCAN's gap by under 0.02 eV.", "The remaining notes are on the crystal's structure and ground state.", "Learned potentials relaxed some other structures of this formula and put them higher, and DFT didn't calculate them, so one may still be lower."]}, "run_times": {"this_property": ["G₀W₀@r²SCAN quasiparticle energies with their ground state, 3 runs (24 atoms): from 20 s (9 k-points, 1,061 bands, 100 eV screening cutoff) to 68 s (4 k-points, 2,140 bands, 165 eV screening cutoff) on 16 vCPUs (AMD EPYC), summing to 1.9 min.", "G₀W₀@r²SCAN quasiparticle energies with their ground state, 2 runs (24 atoms): 41 s (24 k-points, 1,061 bands, 100 eV screening cutoff) and 2.5 min (4 k-points, 4,140 bands, 260 eV screening cutoff) on 60 vCPUs (Intel Xeon).", "G₀W₀@r²SCAN quasiparticle energies with their ground state (24 atoms, 4 k-points, 1,061 bands, 100 eV screening cutoff): 42 s on 4 vCPUs (AMD EPYC).", "r²SCAN single point with band energies, 2 runs (24 atoms, 24 k-points): 17 s (bands at 3 k-points) and 18 s (bands at 9 k-points) on 4 vCPUs (AMD EPYC).", "r²SCAN+SOC single point with band energies (24 atoms, 24 k-points, with a search for the band edges over many further k-points): 33 s on 16 vCPUs (AMD EPYC).", "Together these used 3.9 vCPU-hours."]}}